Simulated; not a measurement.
{"formula": "TaFeSi", "space_group": "Pnma", "property": "Bader charges", "method": {"name": "r²SCAN, with Bader's analysis of the density", "program": "our DFT code", "known_error": "In our tests on over 100 crystals, our DFT code's and VASP's mean charges of an element differed by 0.01 e in the median, and by about 0.3 e at most, in perchlorates, where our DFT code's match a calculation with all the electrons."}, "notes": ["A Bader charge is not an oxidation state: in a salt it's usually smaller, and in an alloy it also counts how the atoms share the space.", "Our own script averages the atoms' charges, and gives any maximum of the density on a bond between two like atoms of a non-metal or metalloid to those atoms.", "Electrons between the atoms, as in an electride, count as an atom's unless the density has a maximum there.", "The values leave out spin–orbit coupling.", "The remaining notes are on the crystal's structure and ground state.", "r²SCAN can give a metal moments that are too large, or that the real one lacks, and can choose the wrong order."], "caution": "The crystal's structure or ground state is in some doubt; see the notes after the results.", "values": {"mean_charges_e": {"Ta": 1.11, "Fe": -0.13, "Si": -0.98}, "mean_basin_volumes_Å3": {"Ta": 14.1, "Fe": 11.9, "Si": 15.0}}, "structure": {"cell": {"a": 6.292, "b": 3.513, "c": 7.401}, "sites": [["Ta", "4c", 0.0328, 0.25, 0.1681], ["Fe", "4c", 0.1374, 0.25, 0.564], ["Si", "4c", 0.2673, 0.25, 0.8698]], "relaxed_in": "r²SCAN", "starting_structure": "a calculated one from the Materials Project"}, "ground_state": {"method": "r²SCAN", "program": "our DFT code", "energy_above_hull_meV_per_atom": 0, "magnetic_order": "antiferromagnetic"}, "notes_on_the_results": {"notes": ["The remaining notes are on the crystal's structure and ground state.", "Learned potentials relaxed some other structures of this formula and put them higher, and DFT didn't calculate them, so one may still be lower."]}, "run_times": {"this_property": ["Our DFT code, r²SCAN single point with Bader charges (12 atoms, 540 k-points, spin-polarised): 71 s on 16 vCPUs (AMD EPYC)."]}}